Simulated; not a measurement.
{"formula": "CaAu6Sn", "space_group": "P-1", "property": "optical response and colour of a metal", "method": {"name": "r²SCAN", "program": "dft", "known_error": "In our tests on 21 metals, its reflectance near 633 nm missed the measured one by 4 percentage points in the median, but by 19 to 28 in copper, TiN and AuAl₂, and in an earlier test by 38 in VN."}, "notes": ["The spectrum is that of independent particles, without local fields or spin–orbit coupling. The free electrons' damping isn't calculated, but taken as 0.1 eV. The transitions between bands are smeared by 0.1 eV, and their lifetimes, which would smooth peaks and dips, are left out.", "A reflectance is a flat surface's at normal incidence, and the colour is that of its mirror reflection in daylight. They and ε are means over polarisations. The film is free-standing and has that mean ε, and the sunlight is AM1.5G. The sphere is far smaller than the wavelength, and a value for a range is a mean over photon energy.", "r²SCAN puts the filled d bands of Au too high, so any transitions from them begin too low, in a true metal by some tenths of an eV.", "The lowest plasmon is taken as the first energy at which ε₁ rises through zero with an ε₂ under 2, or under 5 if that zero is sharp. The strongest peak of energy loss can lie far higher. Over 8 eV ε₁ often grazes zero, so the plasmon can be many eV wide, and another zero could have counted. Its energy hasn't been tested against measurement."], "values": {"unscreened_plasma_energy_of_free_electrons_eV": 5.43, "least_unscreened_plasma_energy_over_polarisations_eV": 4.49, "polarisation_of_plasmon_and_onset": "in the direction in which the crystal conducts best", "lowest_plasmon_eV": 10.67, "interband_onset_eV": null, "reflectance_percent": {"450 nm": 61, "550 nm": 70, "633 nm": 74, "650 nm": 75}, "permittivity_at_633_nm": {"ε1": -16, "ε2": 15}, "interband_ε2": {"0.5 eV": 81, "0.75 eV": 66, "1 eV": 50, "1.25 eV": 40, "1.5 eV": 27, "2 eV": 14, "3 eV": 7.3, "5 eV": 5.4}, "plasmonic_quality_−ε1/ε2_at_633_nm": 1.1, "colour_CIELAB": {"L*": 87, "a*": 0, "b*": 8, "C*": 8}, "sunlight_absorbed_by_an_opaque_piece_percent": 28, "daylight_through_a_10_nm_film_percent": 30, "width_of_hyperbolic_range_eV": 0.0, "absorption_of_a_small_sphere_in_water_um2_per_um3": {"400 to 700 nm": 22, "700 to 1350 nm": 3.1}, "mean_interband_ε2_from_800_to_2500_nm": 51}, "structure": {"cell": {"a": 5.48, "b": 5.402, "c": 5.965, "alpha": 79.77, "beta": 70.06, "gamma": 88.36}, "sites": [["Ca", "1a", 0, 0, 0], ["Au", "2i", 0.0169, 0.4382, 0.2493], ["Au", "2i", 0.2719, 1.0147, 0.4418], ["Au", "2i", 0.4895, 0.7387, 0.0427], ["Sn", "1h", 0.5, 0.5, 0.5]], "relaxed_in": "r²SCAN", "starting_structure": "a calculated one from the Alexandria database"}, "ground_state": {"method": "r²SCAN", "program": "dft", "energy_above_hull_meV_per_atom": 59, "magnetic_order": "none"}, "notes_on_the_results": {"notes": ["The free electrons' plasma energy is 5.43 eV (6.1 at 43° from a, 5.6 at 51° from c and 4.5 at 39° from c). The plasmon is given for light polarised in the direction in which the crystal conducts best. With the transitions between bands, the lowest plasmon lies at 10.67 eV, where that polarisation's ε₁ rises through zero and ε₂, with the free electrons' part, is 1.6.", "For light polarised in the direction in which the crystal conducts best, the ε₂ of the transitions between bands is already over 1 at 0.3 eV, the lowest energy that is looked at, so no onset is given. A clear window, in which it stays under 1 just above the plasmon, is looked for only where the plasmon lies under 5 eV.", "At 633 nm, by axis, ε is −21 + 14i at 53° from a, −17 + 13i at 44° from c and −11 + 18i at 41° from a. Depending on the polarisation, the reflectance runs from 66 to 80%, a contrast of 14 points.", "The absorption of a small sphere of it in water has no strong, clear peak between 0.5 and 5 eV, but rises to 83 μm² per μm³ by 5 eV. The sphere's plasmon needs ε₁ near −3.5 and a small ε₂."]}, "run_times": {"this_property": ["r²SCAN single point with independent-particle optics (8 atoms, 392 k-points, 196-point k-mesh for the optics, 123 bands, k·p interpolation between the k-points): 58 s on 16 vCPUs (AMD EPYC)."]}}